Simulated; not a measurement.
{"formula": "AgGaP2Se6", "space_group": "P-31c", "property": "relaxed structure and formation energy", "method": {"name": "r²SCAN+rVV10", "program": "dft", "known_error": "On layered crystals in our tests, it missed measured formation enthalpies by 0.08 eV per atom and volumes by 1.9% on average. Its competing phases and elements may have used one too. Put on one zero, their energies agreed within 0.13 meV per atom in nine of ten, but about one magnetic run in fifty ended in another state."}, "notes": ["A learned potential took the relaxation's first steps, and DFT finished it. No distortion of lower symmetry was looked for, except any that an order of spins or orbitals brings, so the crystal may be unstable against one.", "The hull is built from a list of measured and predicted phases of these elements, in the same method. Most of those were relaxed by a learned potential and then loosely by DFT, which in a few left the potential's cell as it was.", "In our tests the cohesive energies of 22 transition metals missed by 0.4 eV per atom on average, and a compound carries its elements' errors in proportion.", "Through its 6 Se, Ag shares edges with 3 Ga, and corners with 6 P. Through its 6 Se, Ga shares edges with 3 Ag, and corners with 6 P. Through its 3 Se, P shares corners with 3 Ag and 3 Ga.", "A real form can lie above another if it is made at high pressure or temperature. DFT can also misrank two forms, as r²SCAN puts rutile above anatase, and hcp Co above bcc.", "r²SCAN+rVV10 puts Cu's and Ag's filled d levels too high, so such a compound's gap is typically 0.6 to 1.1 eV too narrow, and can close."], "structure": {"cell": {"a": 6.372, "c": 13.404}, "sites": [["Ag", "2c", "1/3", "2/3", 0.25], ["Ga", "2a", 0, 0, 0.25], ["P", "4f", "1/3", "2/3", 0.6665], ["Se", "12i", 0.0171, 0.32, 0.6222]], "relaxed_in": "r²SCAN+rVV10", "before_relaxation": {"source": "a measured one from the Crystallography Open Database", "space_group": "P-31c", "cell": {"a": 6.375, "c": 13.32}, "sites": [["Ag", "2c", "1/3", "2/3", 0.25], ["Ga", "2a", 0, 0, 0.25], ["P", "4f", "1/3", "2/3", 0.6718], ["Se", "12i", 0.0203, 0.3218, 0.6214]]}}, "values": {"formation_energy_eV_per_atom": -0.274, "energy_above_hull_meV_per_atom": 6, "cohesive_energy_eV_per_atom": 3.22, "band_gap_eV": 0.79, "gap_is_direct": false, "least_direct_gap_eV": 0.88, "density_g_per_cm3": 5.03, "volume_Å3_per_atom": 23.56, "magnetic_order": "none", "dimensions_of_bonding": 2, "is_polar": false, "nearest_neighbours_Å": {"P–Se": 2.2, "Ga–Se": 2.62, "Ag–Se": 2.85}, "neighbours": {"Ag": "6 Se at 2.85 Å [AgSe₆ octahedron, angles 88 to 95°]", "Ga": "6 Se at 2.62 Å [GaSe₆ octahedron, angles 82 to 101°]", "P": "3 Se at 2.20 Å and 1 P at 2.24 Å", "Se": "1 P at 2.20 Å, 1 Ga at 2.62 Å and 1 Ag at 2.85 Å"}, "shortest_distances_of_other_pairs_Å": {"Ag–Ga": 3.68}, "lowest_mixture_of_other_formulas": [{"formula": "GaPSe4", "space_group": "P2_1/c", "share_of_atoms": 0.6, "formation_energy_eV_per_atom": -0.347, "structure_is_by_analogy": true}, {"formula": "Ag2PSe3", "space_group": "P2_12_12_1", "share_of_atoms": 0.3, "formation_energy_eV_per_atom": -0.162, "structure_is_from": "the Materials Project"}, {"formula": "PSe", "space_group": "P2_1/c", "share_of_atoms": 0.1, "formation_energy_eV_per_atom": -0.082, "structure_is_from": "the Materials Project"}], "energy_above_that_mixture_meV_per_atom": -9}, "measured": ["Measured at an unlisted temperature: a = 6.375 Å and c = 13.320 Å (Journal of Alloys and Compounds, 1992; COD 1509347). The relaxed volume is 0.5% larger. In the measured cell, the relaxed fractional coordinates put every atom within 0.08 Å of its measured place. One P atom's nearest P in the measured crystal lies at 2.08 Å, and in the relaxed one those two lie 2.24 Å apart. Either the calculation or the measurement may be at fault, since published coordinates are often much less sure than the cell.", "Measured on AgGaP2Se6 (α, orthorhombic, Pbca): band gap 2.6 eV.", "Measured on AgGaP2Se6 (β, trigonal): density 5.05 g/cm³ (calculated from lattice parameters, X-ray density).", "Measured: volume 23.44 Å³/atom (diffraction)."], "notes_on_the_results": {"notes": ["The strongest bonds, judged by their lengths, form layers, and the shortest contact between those is Se–Se at 3.83 Å.", "The formation energy is relative to fcc Ag, α-Ga, black P (measured enthalpies usually start from red P or else from white P, which lies higher) and trigonal Se.", "The crystal lies 6 meV per atom above another structure of this formula, a measured one (COD 1509346) in space group Pbca. That structure has a formation energy of −0.280 eV per atom and 25.6 Å³ per atom, and is listed with 80 atoms in its primitive cell. On its own mesh of k-points, that structure's gap is 1.9 eV in r²SCAN+rVV10.", "No moments survive from a start with parallel spins.", "The band gap is indirect, from M to Γ. The least direct gap lies at Γ."]}, "run_times": {"relaxation_and_ground_state": ["r²SCAN+rVV10 single point (20 atoms, 32 k-points, spin-polarised): 37 s on 4 vCPUs (Intel Xeon Platinum 8259CL).", "r²SCAN+rVV10 single point (20 atoms, 96 k-points): 12 s on 16 vCPUs (Intel Xeon).", "r²SCAN+rVV10 relaxation, 2 runs (20 atoms): 8 s (108 k-points, 2 steps) and 18 s (48 k-points, 7 steps) on 16 vCPUs.", "r²SCAN+rVV10 single point with band energies, 3 runs (20 atoms, 75 k-points): from 13 s (bands at 19 k-points) to 21 s (bands at 54 k-points) on 16 vCPUs (AMD EPYC), summing to 48 s.", "Together these used 25 vCPU-minutes."]}}